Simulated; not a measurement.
{"formula": "Cu3TiO4", "space_group": "P2_1/c", "property": "effective masses", "method": {"name": "r²SCAN+U without spin–orbit coupling or phonons, as the bare bands' conductivity masses, averaged over each edge's carriers at 300 K", "program": "The DFT code and BoltzTraP2 26.3.1"}, "notes": ["A carrier's mass is the harmonic mean over directions.", "The distance to the next band is the least at one k-point, among the states within 0.1 eV of the edge.", "The moments are held in their order, which a real crystal may have lost at 300 K. Another order, even of nearly the same energy, can halve or double a heavy mass.", "These masses can depend strongly on the U, and with the same U two codes differed by a quarter in one of our tests. Real carriers in such a crystal may hop as small polarons, which are left out.", "The remaining notes are on the crystal's structure and ground state.", "r²SCAN binds monovalent Cu in oxides too weakly against divalent Cu and the metal, by about 0.1 eV for each Cu atom in our test against measurement. So it makes Cu₂O unstable against CuO and Cu, though the real one is stable.", "r²SCAN+U can choose the wrong magnetic order, or give one to a crystal that really has none."], "caution": "Some of these results are doubtful; see the notes after them.", "structure": {"cell": {"a": 3.06, "b": 11.43, "c": 5.845, "beta": 116.87}, "sites": [["Cu", "2a", 0, 0, 0], ["Cu", "4e", 0.3042, 0.2493, 0.329], ["Ti", "2c", 0, 0, 0.5], ["O", "4e", 0.2447, 0.0931, 0.8057], ["O", "4e", 0.3552, 0.0891, 0.3425]], "relaxed_in": "r²SCAN+U (U = 1.4 eV on Ti)", "starting_structure": "a calculated one from the Materials Project"}, "values": {"electron_mass_mₑ": 7.2, "electron_masses_by_direction_mₑ": {"at 10° from c": 3.7, "along b": 8.8, "at 10° from the normal to the bc plane": 31}, "electron_density_of_states_mass_mₑ": 9.2, "effective_density_of_conduction_states_at_300_K_per_cm3": 7e+20, "distance_to_the_next_conduction_band_of_its_spin_eV": 0.0, "hole_mass_mₑ": 3.0, "hole_masses_by_direction_mₑ": {"at 7° from the normal to the ab plane": 1.3, "along b": 7.4, "at 7° from a": 9.1}, "hole_density_of_states_mass_mₑ": 6.1, "effective_density_of_valence_states_at_300_K_per_cm3": 3.8e+20, "distance_to_the_next_valence_band_of_its_spin_eV": 0.0}, "ground_state": {"method": "r²SCAN+U", "program": "dft", "energy_above_hull_meV_per_atom": 65, "magnetic_order": "antiferromagnetic"}, "notes_on_the_results": {"notes": ["The gap of these bands, 0.77 eV, is well under HSE06's, 2.21, but HSE06 can overstate the gaps of such compounds, so either may be the nearer.", "The magnetic cell is twice as large as the crystal's primitive cell. That folds the bands, so the next band can be the same one, brought from another wavevector.", "The remaining notes are on the crystal's structure and ground state.", "Started from a learned potential's guess instead, DFT relaxes the crystal into another form, with space group Pnnm and 11.72 Å³ per atom, which is 29 meV per atom lower.", "Another structure of this formula, one from the Materials Project in space group Pnnm, lies 29 meV per atom below the crystal.", "The crystal has moments on Cu, which has no U, and in our tests on such compounds the gap in r²SCAN+U was typically a third of HSE06's."], "on_the_method": {"known_error": "We have no test on magnets or on bands as narrow as its electrons', whose masses depend strongly on the functional and the U, and whose real carriers often hop as small polarons."}}, "run_times": {"this_property": ["r²SCAN+U single point with band energies, 9 runs (32 atoms, 126 k-points, spin-polarised): from 64 s (bands at 2 k-points) to 4.3 min (bands at 261 k-points) on 16 vCPUs (AMD EPYC), summing to 23 min.", "BoltzTraP2, band interpolation and Boltzmann transport (32 atoms, 22 bands, 556 irreducible k-points): 8 s on 4 vCPUs (AMD EPYC).", "Together these used 6.1 vCPU-hours."]}}